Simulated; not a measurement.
{"formula": "Cs2Pd2UTe4", "space_group": "C2/m", "property": "altermagnetism and spin splitting", "method": {"name": "r²SCAN+rVV10", "program": "dft", "known_error": "Its classing of a given order agreed with a second analysis for all 137 antiferromagnets in our tests, so it is as sure as the calculated order and structure."}, "notes": ["The values leave out spin–orbit coupling.", "The remaining notes are on the crystal's structure and ground state.", "A partly filled 5f shell has several states in r²SCAN, and a calculation can end in one that is up to 0.1 eV per atom above the lowest, with another gap and another ranking of the magnetic orders. In our tests, r²SCAN's volumes for metals with moments on uranium ran from 4% too small to 7% too large.", "The moments on uranium are the spins alone, without the orbital moment, which opposes the spin and is usually as large or larger. The real moments on uranium, and their order, may be quite different, and in many such metals they vanish.", "DFT can miss strong correlation in the 5f bands of uranium, so the real states at the Fermi level may be quite different.", "r²SCAN+rVV10 can give a metal moments that are too large, or that the real one lacks, and can choose the wrong order."], "structure": {"cell": {"a": 15.635, "b": 4.312, "c": 9.086, "beta": 106.52}, "sites": [["Cs", "4i", 0.1368, 0, 0.5596], ["Pd", "4i", 0.322, 0, 0.0119], ["U", "2a", 0, 0, 0], ["Te", "4i", 0.1975, 0, 0.1678], ["Te", "4i", 0.484, 0, 0.2316]], "relaxed_in": "r²SCAN+rVV10", "starting_structure": "a calculated one from the Alexandria database"}, "values": {"is_altermagnet": false, "largest_spin_moment_within_a_sphere_μB": 2.06}, "ground_state": {"method": "r²SCAN+rVV10", "program": "dft", "energy_above_hull_meV_per_atom": 28, "magnetic_order": "antiferromagnetic"}, "notes_on_the_results": {"notes": ["In the calculated order, spins are parallel out to 4.31 Å, and opposed in all of the U–U pairs at 8.11 Å and in none at 8.62 Å. The real crystal's pattern can be another.", "It isn't an altermagnet, since a translation takes one spin's atoms to the other's, which makes the two spins' bands the same at every k-point. None of the orders that were searched is one."]}}